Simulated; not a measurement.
{"formula": "Li2Cu3SbO8", "space_group": "R-3", "property": "refractive index and optical absorption", "method": {"name": "r²SCAN by independent particles, moved to HSE06's gap, without excitons, local fields, phonons or spin–orbit coupling", "program": "dft"}, "notes": ["The onsets share the error of HSE06's gap. In our one test on a compound with trivalent Cu, Ag or Au, the mixed-valent AgO, HSE06's gap was a few tenths of an eV narrower than the measured one, though it often overstates other metals' gaps between d levels.", "The remaining notes are on the crystal's structure and ground state.", "In our tests on oxides and fluorides of Cu or Ag that is beyond divalent, the gap in r²SCAN was typically 45 to 65% narrower than HSE06's, which may itself be too wide."], "caution": "Some of these results are doubtful; see the notes after them.", "values": {"refractive_index_at_long_wavelengths": 2.42, "electronic_permittivity": 5.85, "refractive_index_at_589_nm": 2.83, "refractive_index_at_589_nm_by_polarisation": {"across c": 2.75, "along c": 3.0}, "birefringence_at_long_wavelengths": 0.112, "birefringence_at_589_nm": 0.246, "abbe_number": null, "onset_of_direct_absorption_at_1_per_μm_eV": 2.24, "onset_above_band_gap_eV": 0.19, "onset_of_direct_absorption_at_10_per_μm_eV": 2.44, "direct_absorption_at_589_nm_per_μm": 0, "efficiency_of_an_ideal_solar_cell_0.5_μm_thick_by_direct_absorption_percent": 15.8}, "structure": {"cell": {"a": 5.904, "c": 15.13}, "sites": [["Li", "6c", 0, 0, 0.3679], ["Cu", "9d", 0.5, 0, 0.5], ["Sb", "3a", 0, 0, 0], ["O", "6c", 0, 0, 0.2141], ["O", "18f", 0.0298, 0.4352, 0.7427]], "relaxed_in": "r²SCAN", "starting_structure": "a calculated one, made by putting other elements into a structure from the Materials Project or the Crystallography Open Database and relaxing it with the learned potential PET-OMat"}, "ground_state": {"method": "r²SCAN", "program": "dft", "energy_above_hull_meV_per_atom": 35, "magnetic_order": "none"}, "notes_on_the_results": {"notes": ["The shift to HSE06's gap, of 1.37 eV, is probably set by d or f levels. It would then be false for the other transitions, and this spectrum far from the real one.", "Every transition is moved up by 1.37 eV, which makes the least direct gap 2.23 eV, as in HSE06. The band gap in HSE06 is 2.05 eV, and without phonons nothing is absorbed between the two.", "The transition across r²SCAN's least direct gap, at Γ, is forbidden or nearly so: its Kane energy 2|p|²/m is under 0.01 eV. No transition at that point up to 3.0 eV higher has a mean Kane energy of 1 eV.", "The polarisations' onsets lie close together: their spread, from where one reaches 1 per μm to where all do, is 0.02 eV.", "Up to 9 eV, the mean ε₂, smoothed by 0.1 eV, has peaks of 7.8 at 3.2 eV, 8.5 at 3.9 eV, 4.6 at 5.7 eV and 2.0 at 7.2 eV.", "The mean index rises by 0.3123 from 656 to 486 nm, for an Abbe number of 5.9, which doesn't count, since the crystal absorbs at or near those wavelengths.", "Sunlight (AM1.5G) offers 13.5 mA/cm² above the band gap of 2.05 eV, of which a film 500 nm thick on a mirror, with no reflection at its front, absorbs 9.8 by direct transitions. With only the radiative loss of a perfect absorber with that gap, a film's efficiency would be 15.8%. That is as uncertain as the absorption near the edge.", "The shift exceeds the gap that it corrects, so the strength of the absorption near the edge is uncertain. If p, d or f levels of Sb form a band edge, spin–orbit coupling mixes them, which can brighten a weak or forbidden transition, though not one that parity forbids.", "If this gap lies between the filled and the empty d levels of Cu, HSE06 may overstate it, since in pyrite it sets such levels over 1 eV farther apart than GW does (Zhang and Jiang, 2021, Front. Chem. 9, 747972). The onsets would then be too high, and the index too low.", "In hindsight, the test on AgO probably shows no error of HSE06's."], "on_the_method": {"known_error": "In our test on pyrite, in which so large a shift was set by d levels, this method put the edge of absorption over 1 eV too high."}}, "run_times": {"this_property": ["HSE06 single point with band energies (14 atoms, 100 k-points, bands at 2 k-points): 46 s on 16 vCPUs (Intel Xeon).", "r²SCAN single point with independent-particle optics (14 atoms, 6×6×6 k-mesh, 100 bands, k·p interpolation between the k-points): 87 s on 4 vCPUs (Intel Xeon).", "r²SCAN single point with independent-particle optics (14 atoms, 6×6×6 k-mesh, 1 k-point for the optics, 18 empty bands): 27 s on 4 vCPUs (Intel Xeon).", "Together these used 20 vCPU-minutes."]}}